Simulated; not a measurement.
{"reaction": "MgCp(OSiMe3) → MgCp + OSiMe3", "what": "Loss of OSiMe3 from (cyclopentadienyl)(trimethylsiloxo)magnesium as a radical, in the gas", "ligands": {"Cp": "cyclopentadienyl", "OSiMe3": "trimethylsiloxo"}, "about": "Each species is calculated as one uncharged molecule in vacuum, in its lowest form found, whatever its form in a real solid, liquid or vapour. Molecules are chosen to fill series, and some have never been made.", "series": ["Loss of X from MgCpX as a radical, in the gas", "Loss of OSiMe3 from Mg(OSiMe3)Z as a radical, in the gas"], "method": {"program": "The DFT code, in Gaussian basis sets, with all electrons and scalar relativity (X2C).", "structures": "Shapes, conformers and spins were searched with the learned potential OrbMol-v2. The lowest few of each spin were then relaxed in PBE0-D3(BJ), which also gave the harmonic vibrations. That used x2c-TZVPPall on C and H, and the energies' basis on other atoms.", "energies": "Single points on those structures, each with a search for lower electronic states, in x2c-TZVPPall (quadruple zeta from K on) with added diffuse functions, and with no counterpoise correction. Open shells are unrestricted, and so is a singlet where that lowers it. Each species has the spin that is lowest in ωB97M-V, which is the main method. ωB97M(2) is a double hybrid.", "CCSD(T)": "On restricted Hartree–Fock orbitals, in x2c-TZVPPall, plus MP2's change on going to x2c-QZVPPall with added diffuse functions. Hf to Hg instead have cc-pwCVTZ-PP and cc-pwCVQZ-PP, with core potentials. The valence is correlated, with any shells just under it, and the rest is frozen. It isn't extrapolated to a complete basis.", "thermal_terms": "An ideal gas at 1 bar, of rigid rotors with PBE0-D3(BJ)'s unscaled harmonic vibrations. The entropy of modes under about 100 cm⁻¹ is damped by Grimme's formula. Only one conformer counts, so entropies and free energies of floppy molecules are rough. All the methods share these terms, and the spin–orbit shift.", "charges_and_bond_orders": "Intrinsic charges and spin populations come from the DFT code's own form of intrinsic atomic orbitals, and bond orders are Wiberg–Mayer indices in similar orbitals.", "spin_orbit_coupling": "Only degenerate radicals' first-order lowering is counted, from their PBE0 orbitals, or for a free atom from the DFT code's built-in PBE atom."}, "check_against_measurements": "This reaction counts as unchecked, as the check had too few cases like it. On 36 measured main-group bond enthalpies (nearly all to H, halogens or alkyls, and none of them to Ga or In), ωB97M-V is off by a mean of 10 kJ/mol (3.1%), and passes the marks that were set beforehand.", "check_of_the_search": "Of 139 random reactions that were searched again, with 2.5 times the effort and other random starts, 0 of 263 species and 2 of 32 saddles came out over 4 kJ/mol lower. The largest fall in a barrier was 41 kJ/mol (13%). The reaction enthalpies moved by a mean of 0.1 kJ/mol (0.04%). That leaves out 1 whose repeat hadn't ended.", "products_less_reactants": {"enthalpy_at_298_K_kJ_per_mol": {"ωB97M-V": 488.9, "PBE0-D3(BJ)": 458.5, "r²SCAN-D4": 459.3, "ωB97M(2)": 476.7, "CCSD(T)": 496.1}, "agreement": "The 5 values agree on its sign. They span 38 kJ/mol, or 8% of ωB97M-V's.", "its_parts_kJ_per_mol": {"ωB97M-V electronic energy": 497.2, "spin–orbit shift": -0.7, "PBE0-D3(BJ) zero-point energy": -7.2, "heating to 298 K": -0.3}, "PBE0-D3(BJ)_entropy_at_298_K_J_per_mol_K": 155, "ωB97M-V_Gibbs_energy_at_1_bar_kJ_per_mol": {"298 K": 443, "500 K": 408, "700 K": 374}, "D3(BJ)_dispersion's_part_of_PBE0's_value_kJ_per_mol": 8.4}, "the_broken_bond_in_PBE0-D3(BJ)": {"ligand": "OSiMe3", "distances_Å": {"Mg–O": 1.79}, "bond_order": 0.31, "relaxed_force_constant_N_per_m": 323, "ligand's_intrinsic_charge_e": -0.85, "ligand's_Bader_charge_e": -0.89, "electronic_energy_to_part_the_unrelaxed_fragments_kJ_per_mol": 479, "their_relaxation_afterwards_kJ_per_mol": {"the rest": -2, "the ligand": -11}}, "ceilings_on_the_rate": {"method": "A rough ceiling, as no path was searched: the equilibrium constant, times the rate at which the two products would rejoin if every collision of hard spheres 5 Å across did so, and at most kT/h. A barrier to rejoining, a change of spin or the need to line up makes the real rate lower, perhaps by powers of ten. It's the forward rate alone, in the high-pressure limit, so a small molecule at a reactor's pressure can be far slower, and a surface far faster. The rates aren't checked against measurements, and an error of 10 kJ/mol changes one 8-fold at 300 °C. The methods share their entropies, whose error can be tenfold too, and isn't in the spread.", "200 °C": {"log10_of_the_rate_per_s": {"ωB97M-V": -35.8, "PBE0-D3(BJ)": -32.5, "r²SCAN-D4": -32.6, "ωB97M(2)": -34.5, "CCSD(T)": -36.6}, "spread_across_methods_in_powers_of_ten": 4.2, "in_ωB97M-V": {"set_by": "the products' parting", "ΔH_kJ_per_mol": 487, "log10_of_the_prefactor_of_exp(−ΔH/RT)_per_s": 17.9}}, "300 °C": {"log10_of_the_rate_per_s": {"ωB97M-V": -26.3, "PBE0-D3(BJ)": -23.6, "r²SCAN-D4": -23.7, "ωB97M(2)": -25.2, "CCSD(T)": -27.0}, "spread_across_methods_in_powers_of_ten": 3.4, "in_ωB97M-V": {"set_by": "the products' parting", "ΔH_kJ_per_mol": 486, "log10_of_the_prefactor_of_exp(−ΔH/RT)_per_s": 17.9}}, "400 °C": {"log10_of_the_rate_per_s": {"ωB97M-V": -19.7, "PBE0-D3(BJ)": -17.3, "r²SCAN-D4": -17.4, "ωB97M(2)": -18.7, "CCSD(T)": -20.3}, "spread_across_methods_in_powers_of_ten": 2.9, "in_ωB97M-V": {"set_by": "the products' parting", "ΔH_kJ_per_mol": 484, "log10_of_the_prefactor_of_exp(−ΔH/RT)_per_s": 17.9}}}, "species": [{"species": "MgCp(OSiMe3)", "name": "(cyclopentadienyl)(trimethylsiloxo)magnesium", "formula": "C8H14MgOSi", "spin": "singlet", "starts_relaxed": {"by the learned potential": 32, "by DFT, until clearly higher": 1}, "in_PBE0-D3(BJ)": {"bonds_to_the_centre": [{"ligand": "Cp", "count": 1, "binds": "by 5 of its 5 possible donor atoms", "distances_Å": {"Mg–C": [2.298, 2.299, 2.299, 2.3, 2.3]}, "sum_of_those_bonds'_orders": 0.3, "ligand's_intrinsic_charge_e": -0.9}, {"ligand": "OSiMe3", "count": 1, "distances_Å": {"Mg–O": 1.79}, "bond_order": 0.31, "relaxed_force_constant_N_per_m": 323, "ligand's_intrinsic_charge_e": -0.85}], "angles_degrees": {"Cp–Mg–O": [180]}, "centre's_charge_e": {"intrinsic": 1.76, "Bader": 1.73}, "dipole_moment_D": 2.2, "highest_filled_level_eV": -7.09, "orbital_gap_eV": 6.41, "zero_point_energy_kJ_per_mol": 522.0, "entropy_at_298_K_J_per_mol_K": 507, "strongest_harmonic_infrared_bands_[cm⁻¹,km/mol]": [[805, 281], [848, 200], [1088, 686], [1266, 138], [3122, 102]], "atoms_Å": "Mg 0.000 0.000 0.000; C -1.826 1.209 0.702; C -0.668 1.991 0.933; C -0.075 2.275 -0.320; C -0.865 1.668 -1.326; C -1.947 1.010 -0.694; H -2.509 0.849 1.457; H -0.314 2.331 1.895; H 0.812 2.869 -0.482; H -0.688 1.719 -2.390; H -2.740 0.470 -1.191; C 3.669 -2.459 -0.117; Si 1.869 -2.834 0.255; C 1.264 -4.132 -0.957; C 1.748 -3.532 1.993; O 0.981 -1.492 0.129; H 3.785 -2.064 -1.130; H 4.289 -3.356 -0.036; H 4.066 -1.715 0.579; H 1.335 -3.769 -1.985; H 1.851 -5.050 -0.886; H 0.219 -4.388 -0.765; H 0.713 -3.779 2.243; H 2.344 -4.442 2.101; H 2.107 -2.809 2.730"}}, {"species": "MgCp", "name": "(cyclopentadienyl)magnesium", "formula": "C5H5Mg", "spin": "doublet", "⟨S²⟩_in_ωB97M-V": 0.75, "starts_relaxed": {"by the learned potential": 24, "by DFT, until clearly higher": 1}, "in_PBE0-D3(BJ)": {"bonds_to_the_centre": [{"ligand": "Cp", "count": 1, "binds": "by 5 of its 5 possible donor atoms", "distances_Å": {"Mg–C": [2.349, 2.349, 2.351, 2.352, 2.353]}, "sum_of_those_bonds'_orders": 0.27, "ligand's_intrinsic_charge_e": -0.94}], "centre's_charge_e": {"intrinsic": 0.94, "Bader": 0.89}, "centre's_intrinsic_spin_population": 0.94, "dipole_moment_D": 0.46, "highest_filled_level_eV": -4.89, "orbital_gap_eV": 2.96, "zero_point_energy_kJ_per_mol": 219.4, "entropy_at_298_K_J_per_mol_K": 295, "strongest_harmonic_infrared_bands_[cm⁻¹,km/mol]": [[383, 48], [802, 247], [1033, 30], [1156, 8], [1470, 5]], "atoms_Å": "Mg 0.000 0.000 0.000; C -0.815 2.184 -0.316; C 0.221 2.251 0.643; C 1.426 1.867 0.013; C 1.135 1.562 -1.337; C -0.250 1.758 -1.540; H -1.852 2.436 -0.150; H 0.114 2.563 1.672; H 2.402 1.834 0.474; H 1.850 1.255 -2.087; H -0.779 1.628 -2.472"}}, {"species": "OSiMe3", "name": "trimethylsiloxyl radical", "formula": "C3H9OSi", "smiles": "C[Si](C)(C)[O]", "spin": "doublet", "⟨S²⟩_in_ωB97M-V": 0.754}], "run_times": ["search over shapes, conformers and spins, with the learned potential OrbMol-v2, 3 runs (11 to 25 atoms): 19 to 85 s each on 4 vCPUs (AMD EPYC).", "PBE0-D3(BJ) relaxations and vibrations, in the DFT code (25 atoms): 244 s on 8 vCPUs (AMD EPYC).", "single points in four functionals, with PBE0's charges and bond orders, in the DFT code (25 atoms): 176 s on 8 vCPUs (AMD EPYC).", "PBE0-D3(BJ) relaxations and vibrations, in the DFT code, 2 runs (11 to 14 atoms): 46 to 65 s each on 4 vCPUs (AMD EPYC).", "single points in four functionals, with PBE0's charges and bond orders, in the DFT code, 2 runs (11 to 14 atoms): 67 to 90 s each on 4 vCPUs (AMD EPYC).", "CCSD(T) in a triple-zeta basis, and MP2 in a quadruple-zeta one, in the DFT code (25 atoms): 29 s on one H200.", "CCSD(T) in a triple-zeta basis, and MP2 in a quadruple-zeta one, in the DFT code, 2 runs (11 to 14 atoms): 84 to 172 s each on 16 vCPUs (AMD EPYC).", "PBE0-D3(BJ) single points of the two unrelaxed fragments, in the DFT code (14 atoms): 25 s on 8 vCPUs (AMD EPYC)."]}